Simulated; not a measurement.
{"formula": "ScGa2AlO6", "space_group": "C2/c", "property": "spin–orbit splittings at the band edges", "method": {"name": "r²SCAN with spin–orbit coupling", "program": "dft", "known_error": "In our tests on 11 semiconductors with no atom heavier than tellurium, r²SCAN's split-off energies were typically 5% under the measured ones (in Carrier and Wei, arXiv:cond-mat/0403409), while its gaps are usually too narrow, and its spin splittings have had only one test against measurement (Sakano et al., arXiv:1205.3005)."}, "notes": ["The bands, and so the gap, were made self-consistent with spin–orbit coupling, with no atom moved.", "The crystal has an inversion, which with time reversal keeps every level twofold, so no band's spins are split.", "Coordinates of k are in the reciprocal axes of the conventional cell.", "The remaining notes are on the crystal's structure and ground state.", "The gap in r²SCAN is typically 20 to 30% too narrow, by our tests."], "values": {"r²SCAN_gap_without_the_coupling_eV": 3.89, "r²SCAN_gap_with_the_coupling_eV": 3.89, "valence_top_at": "zone-boundary point k = (1, 0, 0)", "conduction_bottom_at": "Γ", "valence_spin_splitting_meV": 0, "valence_spin_splitting_coefficient_α_eV_Å": 0, "conduction_spin_splitting_meV": 0, "conduction_spin_splitting_coefficient_α_eV_Å": 0}, "structure": {"cell": {"a": 9.391, "b": 8.886, "c": 5.202, "beta": 98.39}, "sites": [["Sc", "4e", 0, 0.097, 0.25], ["Ga", "8f", 0.1859, 0.4072, 0.2965], ["Al", "4e", 0, 0.7262, 0.25], ["O", "8f", 0.1057, 0.2587, 0.0819], ["O", "8f", 0.1139, 0.0988, 0.6319], ["O", "8f", 0.1305, 0.4127, 0.6276]], "relaxed_in": "r²SCAN", "starting_structure": "a calculated one from the Alexandria database"}, "ground_state": {"method": "r²SCAN", "program": "dft", "energy_above_hull_meV_per_atom": 36, "magnetic_order": "none"}, "notes_on_the_results": {"notes": ["Without the coupling, neither edge is a threefold level that lies clear of the other bands, so no split-off energy is given."]}, "run_times": {"this_property": ["r²SCAN+SOC single point with band energies (20 atoms, 48 k-points, with a search for the band edges over many further k-points): 13 s on 16 vCPUs (AMD EPYC)."]}}